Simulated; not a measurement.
{"formula": "Sr2CaP4", "space_group": "Fdd2", "property": "vacancy", "of": {"defect": "P vacancy", "site": ["P", "16b", 0.0799, 0.4991, 0.4914], "charge": 0}, "method": {"name": "r²SCAN+rVV10 supercell, relaxed in a fixed cell", "program": "dft", "known_error": "In 25 pure metals the vacancy's energy was 0.3 eV from the measured one on average and up to 1.1 eV off, and five vacancies other than O's in compounds with a gap were 0.2 to 1.1 eV too low; no alloy or metallic compound was checked, and of magnetic compounds only two oxides, whose O vacancies were 0.3 and 0.9 eV too high."}, "notes": ["It is in a supercell of 70 atoms that repeats every 11.2 Å.", "In the compound the chemical potential of P is at most its element's, and wherever it is lower, the vacancy costs less by as much.", "Only the neutral defect was calculated, though in a crystal with a gap a charged one may cost less.", "An element's sites are numbered in the order in which the structure lists them."], "caution": "The crystal's structure or ground state is in some doubt; see the notes after the results.", "values": {"formation_energy_with_its_atom_put_in_its_element_eV": 1.8, "the_same_with_no_atom_moved_eV": 2.01, "element_as": "black P (space group Cmce; measured enthalpies usually start from red P or else from white P, which lies higher)", "change_of_net_moment_muB": 1.0}, "structure": {"cell": {"a": 14.197, "b": 17.255, "c": 5.632}, "sites": [["Sr", "16b", 0.0023, 0.1688, 0], ["Ca", "8a", 0, 0, 0.4885], ["P", "16b", 0.0799, 0.4991, 0.4914], ["P", "16b", 0.0958, 0.1724, 0.5006]], "relaxed_in": "r²SCAN+rVV10", "starting_structure": "a calculated one, made by putting other elements into a structure from the Materials Project or the Crystallography Open Database and relaxing it with the learned potential PET-OMat"}, "ground_state": {"method": "r²SCAN+rVV10", "program": "dft", "energy_above_hull_meV_per_atom": 14, "magnetic_order": "none"}, "notes_on_the_results": {"notes": ["Of the sites that DFT relaxed, the cheapest is P1.", "Relaxing moves the nearest atoms: 2 P by 0.01 Å outwards.", "The crystal's gap in r²SCAN+rVV10 is 1.07 eV, and the vacancy leaves 1.0 empty states in it, about 0.5 eV above the valence band.", "A learned potential (PET-OMat) gave DFT its first guesses, and found no other low minimum by pushing the atoms around this vacancy. Also relaxed: P2, 0.15 eV higher (its largest move is Ca's 0.35 Å and its highest filled level lies about 1.1 eV above the valence band).", "The remaining notes are on the crystal's structure and ground state.", "At its size, the gap in r²SCAN+rVV10 is typically 20 to 40% too narrow, by our tests, and can be under half the real one."]}, "run_times": {"this_property": ["The learned potential PET-OMat, relaxations of a supercell with a vacancy (69 atoms, 2 defect positions): 29 s on 16 vCPUs (Intel Xeon).", "r²SCAN+rVV10 relaxation in a fixed cell, 5 runs (9 k-points): from 38 s (69 atoms, 5 steps) to 69 s (69 atoms, spin-polarised, 4 steps) on 16 vCPUs, summing to 4.7 min.", "r²SCAN+rVV10 single point, 10 runs (69 atoms): from 24 s (12 k-points) to 79 s (9 k-points, spin-polarised) on 16 vCPUs, summing to 8.4 min.", "r²SCAN+rVV10 single point, 2 runs (14 atoms): 15 s (45 k-points) and 20 s (60 k-points) on 4 vCPUs (Intel Xeon).", "Together these used 3.6 vCPU-hours.", "Its runs, timed or not, include those on the perfect crystal, but not any shared ones behind its element's energy."]}}